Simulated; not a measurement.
{"material": "amorphous SiO₂/largely crystalline HfO₂ with an oxide layer of 75% Lu and 25% Dy", "family": "dipole layers between amorphous silica and largely crystalline hafnia", "design": {"dopant": "Dy", "codopant": "Lu", "share": 75}, "added_cations_1e14_per_cm2": {"Dy": 1.81, "Lu": 5.44}, "method": "Learned potentials made this structure. NEP89 quenched the two films, and PET-MAD relaxed them, and then, with every mass set to 25 u, melted the middle of the stack at 5000 K, held it at 3200 K for 4.5 ps, cooled it to 1400 K in 9 ps and then to 100 K, and relaxed it. r²SCAN in our DFT code at 500 eV (PAW, Γ point, dipole correction) then relaxed it for up to 12 steps, towards 0.12 eV/Å. Atoms tagged 0 stayed where the potentials put them, and those tagged 2 moved as one body. The undoped stacks' and crystalline oxides' values were calculated beforehand in our DFT code, with the same PAW files. A threshold shift is the vacuum step of a blank, which is the same stack with a layer of HfO₂, less this stack's. The learned potential is poor for open 4f shells, so it melted Y in place of Dy, and only the DFT relaxation tells the two apart. There Dy is trivalent, with its 4f electrons held in the core, so their levels are left out of the gap.", "check_against_measurements": "This method missed its check: for six elements, differences between mean shifts were 0.32 V off, where 0.25 was allowed and predicting no change gives 0.44. That supports a large change's direction, and not its size. The other quantities are unchecked. Measured with Dy alone, in other stacks: about −0.25 V from a 1 nm cap, of which an unknown share reached the interface (Van Elshocht et al., Journal of Vacuum Science and Technology B 27, 209, 2009). No measured shift was compared for Lu.", "limits": "There is no silicon channel, gate metal or fixed charge, and the layer was put at the interface by hand. The potentials have no explicit long-range electrostatics. PET-MAD's energies favour large dipoles more than r²SCAN's do, so it probably exaggerates differences between layers. The slab's free faces can set its gap. The melt's height is fixed by an assumed volume for each oxide, which the added thickness mostly repeats.", "note": "This is one small glass. Its step scatters from glass to glass by 0.6 to 1.2 V, depending on the layer, so only the mean of many is a prediction. A state's shares are as our DFT code divides it among the atoms, and another division would give other shares.", "caution": "Some of these results are doubtful; see the notes after them.", "zero_of_the_shifts": "The blank only adds HfO₂ to HfO₂, which should shift nothing, yet its vacuum step lies 0.26 ± 0.05 V from that of the stack with no layer, for an unknown cause. So the zero of these shifts is unsure by about that much, and those from the blank were mostly more negative than the measured ones.", "threshold_shift_of_all_cells_V": {"mean": -0.384, "standard_error": 0.072, "cells": 127, "mean_from_the_stack_with_no_layer": -0.117}, "r2SCAN": {"vacuum_step_hafnia_less_silica_eV": -0.538, "slab_gap_eV": 4.182, "highest_filled_state_shares": {"Si": 0.0, "O": 0.96, "Hf": 0.04, "Lu": 0.0, "Dy": 0.0}, "lowest_empty_state_shares": {"Si": 0.04, "O": 0.61, "Hf": 0.15, "Lu": 0.13, "Dy": 0.07}, "threshold_shift_V": -0.424, "largest_force_left_eV_per_angstrom": 0.101, "dopants": {"Dy": {"effective_coordination_number": 4.27, "oxygen_bond_angstrom": 2.184, "share_of_its_oxygens_on_Si": 0.78, "share_of_its_oxygens_on_Hf": 0.11}, "Lu": {"effective_coordination_number": 5.36, "oxygen_bond_angstrom": 2.23, "share_of_its_oxygens_on_Si": 0.32, "share_of_its_oxygens_on_Hf": 0.68}}, "Si_O_Si_bridges": 41, "oxygens_on_one_Si": 14, "O_O_bonds": 0}, "structure_from_the_learned_potentials": {"cell_angstrom": [10.5, 10.5, 29.0], "elements": "Si O Si O O Si Si O Si O O O O Si O Si O O O O Si O Si O O Si Si Si O O O O Si O O Si O O O Si O O O Si O Si O O O O O O O Si Si O O O O O O O Si Si Si O Si O O Si O O Hf Hf Hf Hf Hf O O O Hf Hf O Hf Hf O O O O O O Hf O O O O O O Hf Hf O Hf O O O O O O Hf O O O Hf O Hf O Hf Hf O O O O O Hf O Hf O O O O O Hf Hf O Hf Hf O O O O O O O O O Lu O O O Lu O O O O Lu O O Lu O O Lu Dy Lu Dy", "tags": "11110010100100000000010111100001010100101010001010110011000111111111001122212222211122112112121211111212111212122212112122121212122112212111212211111111111111111111", "positions_angstrom": [[7.321, 4.824, 8.951], [6.774, 2.063, 12.389], [0.251, 1.764, 11.097], [9.466, 1.747, 12.141], [0.617, 8.298, 5.639], [5.634, 7.336, 8.319], [5.6, 3.004, 13.146], [6.863, 6.361, 8.769], [0.983, 4.698, 17.116], [8.092, 10.269, 7.715], [0.619, 5.64, 5.774], [4.962, 7.719, 9.722], [3.835, 1.949, 5.148], [0.667, 4.243, 6.604], [4.625, 6.351, 7.493], [8.202, 0.136, 6.12], [4.425, 3.103, 7.39], [7.179, 9.641, 5.308], [0.771, 4.534, 8.203], [8.822, 2.155, 8.349], [4.677, 1.736, 8.228], [6.296, 4.015, 9.914], [8.435, 2.931, 6.982], [2.304, 10.219, 9.838], [5.882, 8.856, 14.595], [3.966, 6.72, 10.574], [4.737, 3.744, 10.347], [1.352, 7.004, 6.234], [7.817, 1.752, 5.998], [5.42, 7.312, 5.147], [9.778, 3.491, 6.282], [0.246, 8.503, 9.823], [3.579, 0.453, 5.791], [4.911, 1.926, 14.15], [2.006, 3.444, 6.172], [2.513, 10.426, 11.456], [9.753, 10.49, 5.64], [1.272, 7.04, 7.868], [4.319, 6.838, 12.125], [5.799, 8.831, 5.713], [6.162, 4.292, 13.933], [2.869, 7.014, 5.686], [1.609, 1.286, 11.827], [7.788, 0.97, 8.763], [6.238, 1.427, 8.552], [0.658, 9.84, 6.136], [8.819, 4.694, 9.549], [2.009, 0.063, 5.582], [0.4, 5.939, 10.252], [0.725, 9.852, 7.745], [7.828, 0.653, 10.35], [8.846, 9.709, 16.36], [3.978, 0.544, 7.369], [3.627, 3.347, 5.994], [1.11, 7.17, 9.479], [10.422, 0.671, 9.932], [5.976, 8.555, 7.306], [4.214, 4.76, 5.395], [7.401, 4.099, 7.505], [8.158, 1.88, 15.604], [0.523, 5.998, 18.039], [4.154, 2.362, 9.675], [9.051, 6.148, 14.659], [10.428, 4.542, 9.609], [7.995, 1.075, 11.905], [3.972, 5.15, 10.062], [0.795, 9.949, 9.327], [8.92, 7.167, 15.968], [4.566, 9.791, 5.23], [4.319, 6.324, 5.89], [0.354, 3.266, 10.506], [2.519, 7.299, 10.214], [6.824, 4.382, 22.321], [9.411, 2.629, 23.42], [4.161, 9.632, 23.413], [1.218, 7.95, 13.586], [9.413, 9.629, 23.417], [8.264, 0.883, 23.845], [5.414, 6.13, 21.837], [2.693, 6.131, 22.032], [1.577, 4.382, 22.324], [2.476, 6.33, 19.169], [1.39, 4.587, 20.133], [7.766, 0.716, 17.238], [9.41, 6.128, 23.419], [5.455, 4.385, 23.796], [8.28, 6.09, 18.706], [4.649, 3.515, 11.947], [0.204, 7.884, 23.786], [1.264, 0.762, 20.228], [7.878, 6.858, 13.727], [1.577, 7.883, 22.316], [1.017, 4.529, 15.538], [8.263, 4.382, 23.848], [9.457, 1.404, 19.285], [0.204, 4.378, 23.794], [4.355, 5.665, 19.184], [1.097, 1.486, 15.393], [8.336, 7.918, 17.772], [10.056, 9.895, 19.772], [1.589, 7.727, 20.205], [6.826, 7.877, 22.318], [10.441, 6.391, 13.868], [2.69, 2.634, 22.036], [6.764, 0.944, 20.191], [4.129, 9.539, 19.166], [2.507, 4.586, 17.651], [0.166, 2.624, 21.838], [0.616, 2.7, 19.524], [7.945, 6.128, 22.026], [6.676, 7.879, 20.253], [5.411, 2.64, 21.836], [6.827, 0.882, 22.318], [2.69, 9.633, 22.024], [6.06, 9.641, 19.448], [5.453, 0.884, 23.785], [4.305, 5.392, 16.992], [2.534, 0.046, 18.692], [8.264, 7.875, 23.845], [5.982, 0.008, 17.377], [7.94, 2.634, 22.031], [3.014, 7.886, 23.843], [9.421, 3.967, 19.903], [4.161, 2.634, 23.422], [10.344, 9.191, 14.144], [1.575, 0.882, 22.318], [0.735, 9.78, 18.129], [3.014, 0.88, 23.844], [9.599, 7.957, 19.509], [0.163, 9.633, 21.832], [5.454, 7.882, 23.789], [6.294, 6.06, 19.361], [7.808, 2.693, 19.763], [3.013, 4.385, 23.853], [4.162, 6.133, 23.422], [9.978, 5.931, 19.829], [5.413, 9.628, 21.829], [8.686, 4.641, 15.142], [4.564, 6.606, 15.472], [6.772, 4.337, 20.233], [0.17, 6.127, 21.839], [6.243, 5.256, 17.414], [0.204, 0.877, 23.792], [7.937, 9.629, 22.036], [7.28, 2.619, 17.9], [10.055, 2.922, 15.357], [4.582, 3.559, 16.247], [1.847, 9.156, 12.194], [6.325, 7.961, 17.813], [4.446, 8.651, 16.443], [3.067, 0.029, 16.718], [2.332, 2.014, 18.352], [0.096, 3.369, 17.561], [2.287, 8.523, 15.082], [2.96, 2.185, 16.287], [4.047, 0.041, 11.813], [8.169, 9.786, 18.79], [6.804, 3.685, 16.027], [3.172, 7.276, 17.586], [7.697, 10.271, 12.821], [8.232, 8.92, 14.451], [5.69, 6.544, 13.708], [0.877, 9.955, 15.909], [5.481, 0.036, 13.272]]}, "structure_after_r2SCAN": {"cell_angstrom": [10.5, 10.5, 29.0], "elements": "Si O Si O O Si Si O Si O O O O Si O Si O O O O Si O Si O O Si Si Si O O O O Si O O Si O O O Si O O O Si O Si O O O O O O O Si Si O O O O O O O Si Si Si O Si O O Si O O Hf Hf Hf Hf Hf O O O Hf Hf O Hf Hf O O O O O O Hf O O O O O O Hf Hf O Hf O O O O O O Hf O O O Hf O Hf O Hf Hf O O O O O Hf O Hf O O O O O Hf Hf O Hf Hf O O O O O O O O O Lu O O O Lu O O O O Lu O O Lu O O Lu Dy Lu Dy", "tags": "11110010100100000000010111100001010100101010001010110011000111111111001122212222211122112112121211111212111212122212112122121212122112212111212211111111111111111111", "positions_angstrom": [[7.337, 4.824, 8.952], [6.916, 2.006, 12.427], [0.382, 1.796, 11.064], [9.608, 1.712, 12.111], [0.617, 8.298, 5.639], [5.634, 7.336, 8.319], [5.762, 2.969, 13.166], [6.863, 6.361, 8.769], [1.457, 4.789, 17.072], [8.092, 10.269, 7.715], [0.619, 5.64, 5.774], [4.968, 7.727, 9.719], [3.835, 1.949, 5.148], [0.667, 4.243, 6.604], [4.625, 6.351, 7.493], [8.202, 0.136, 6.12], [4.425, 3.103, 7.39], [7.179, 9.641, 5.308], [0.771, 4.534, 8.203], [8.822, 2.155, 8.349], [4.677, 1.736, 8.228], [6.35, 3.996, 9.931], [8.435, 2.931, 6.982], [2.44, 10.27, 9.752], [6.187, 8.875, 14.584], [4.033, 6.707, 10.62], [4.799, 3.722, 10.386], [1.352, 7.004, 6.234], [7.817, 1.752, 5.998], [5.42, 7.312, 5.147], [9.778, 3.491, 6.282], [0.376, 8.554, 9.866], [3.579, 0.453, 5.791], [5.032, 1.872, 14.149], [2.006, 3.444, 6.172], [2.735, 10.525, 11.359], [9.753, 10.49, 5.64], [1.272, 7.04, 7.868], [4.458, 6.848, 12.153], [5.799, 8.831, 5.713], [6.396, 4.237, 13.92], [2.869, 7.014, 5.686], [1.786, 1.36, 11.734], [7.788, 0.97, 8.763], [6.238, 1.427, 8.552], [0.658, 9.84, 6.136], [8.834, 4.696, 9.54], [2.009, 0.063, 5.582], [0.379, 5.985, 10.229], [0.725, 9.852, 7.745], [7.897, 0.648, 10.341], [9.377, 9.687, 16.346], [3.978, 0.544, 7.369], [3.627, 3.347, 5.994], [1.161, 7.184, 9.489], [10.547, 0.724, 9.889], [5.976, 8.555, 7.306], [4.214, 4.76, 5.395], [7.401, 4.099, 7.505], [8.725, 1.894, 15.641], [1.016, 6.06, 18.048], [4.176, 2.376, 9.679], [9.377, 6.152, 14.562], [10.444, 4.57, 9.613], [8.142, 1.042, 11.896], [4.047, 5.136, 10.123], [0.91, 9.984, 9.317], [9.351, 7.145, 15.896], [4.566, 9.791, 5.23], [4.319, 6.324, 5.89], [0.404, 3.319, 10.524], [2.558, 7.225, 10.262], [7.346, 4.372, 22.294], [9.933, 2.619, 23.392], [4.683, 9.621, 23.385], [1.432, 7.98, 13.443], [9.935, 9.618, 23.39], [8.786, 0.872, 23.818], [5.936, 6.12, 21.809], [3.215, 6.121, 22.005], [2.099, 4.372, 22.296], [2.996, 6.349, 19.162], [1.91, 4.563, 20.092], [8.415, 0.751, 17.305], [9.932, 6.118, 23.392], [5.977, 4.375, 23.769], [8.791, 6.071, 18.701], [4.779, 3.476, 11.989], [0.726, 7.874, 23.758], [1.806, 0.749, 20.159], [8.127, 6.878, 13.742], [2.099, 7.872, 22.289], [1.367, 4.72, 15.494], [8.785, 4.372, 23.82], [9.975, 1.378, 19.129], [0.726, 4.367, 23.766], [4.865, 5.62, 19.166], [1.571, 1.502, 15.338], [8.896, 7.875, 17.757], [10.62, 9.844, 19.731], [2.151, 7.787, 20.186], [7.348, 7.867, 22.29], [10.686, 6.388, 13.651], [3.212, 2.624, 22.008], [7.34, 0.926, 20.169], [4.704, 9.603, 19.047], [2.974, 4.651, 17.595], [0.688, 2.614, 21.81], [1.166, 2.687, 19.418], [8.467, 6.118, 21.998], [7.177, 7.861, 20.228], [5.933, 2.63, 21.809], [7.349, 0.872, 22.29], [3.212, 9.622, 21.997], [6.631, 9.645, 19.425], [5.975, 0.873, 23.757], [4.804, 5.362, 16.999], [3.045, 0.027, 18.569], [8.786, 7.865, 23.818], [6.633, 0.008, 17.38], [8.462, 2.623, 22.004], [3.536, 7.875, 23.816], [9.958, 3.927, 19.862], [4.683, 2.623, 23.395], [10.575, 9.245, 13.997], [2.097, 0.871, 22.291], [1.239, 9.744, 18.047], [3.536, 0.87, 23.816], [10.149, 7.918, 19.509], [0.685, 9.623, 21.805], [5.976, 7.872, 23.761], [6.803, 6.042, 19.342], [8.338, 2.7, 19.746], [3.535, 4.375, 23.826], [4.684, 6.122, 23.394], [10.484, 5.89, 19.824], [5.935, 9.617, 21.802], [9.046, 4.628, 15.012], [5.047, 6.61, 15.504], [7.305, 4.334, 20.215], [0.692, 6.117, 21.812], [6.753, 5.244, 17.396], [0.726, 0.867, 23.764], [8.459, 9.619, 22.008], [7.758, 2.632, 17.907], [10.567, 2.992, 15.318], [5.085, 3.523, 16.269], [2.154, 9.25, 12.134], [6.886, 7.946, 17.786], [5.086, 8.658, 16.557], [3.623, -0.06, 16.601], [2.814, 1.973, 18.193], [0.605, 3.433, 17.511], [2.421, 8.44, 14.996], [3.546, 2.041, 16.075], [4.279, 0.188, 11.674], [8.733, 9.72, 18.792], [7.291, 3.662, 16.033], [3.738, 7.305, 17.625], [7.866, 10.229, 12.797], [8.51, 8.938, 14.467], [5.962, 6.5, 13.66], [1.17, 9.946, 15.807], [5.646, -0.022, 13.222]]}, "notes_on_the_results": {"known_limit": "Where our DFT code holds a lanthanide's 4f shell in the core, it uses pslibrary's PAW files with an added f projector. That projector was set by agreement with VASP, so a repeat in VASP isn't wholly independent. "}, "run_times": ["melt and quench of 2 cells with the learned potential PET-MAD, 64 runs (164 atoms): 2,667 to 5,602 s each on 4 vCPUs (AMD EPYC, Intel Xeon).", "r²SCAN relaxation in our DFT code, 127 runs (164 atoms): 112 to 2,844 s each on 16 vCPUs (AMD EPYC, Intel Xeon).", "HSE06 single point in our DFT code, 4 runs (164 atoms): 563 to 2,771 s each on 16 vCPUs (AMD EPYC, Intel Xeon)."]}